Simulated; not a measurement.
{"material": "amorphous Ti₇₀Ca₂₄W₆", "nominal_atomic_percent": {"Ca": 24.0, "Ti": 70.0, "W": 6.0}, "how_its_cells_were_made": "The learned potential PET-MAD-S 1.6 cooled 6 melts of about 100 atoms (starting temperature 1700 to 1800 K) at 19 to 20 K/ps, with its pressure corrected to DFT's, to 45% of their starting temperature, and then to 300 K in a few ps. VASP, in r²SCAN at one k-point, without spin, then relaxed each glass's atoms and volume at 0 K. So fast a quench leaves more disorder than a real glass has, and the composition may really crystallise or unmix.", "caution": "Some of these results are doubtful; see the notes after them.", "cell": "Number 1 of 6. One cell's values scatter about the glass's.", "atoms_in_the_cell": {"Ca": 24, "Ti": 70, "W": 6}, "structure": {"method": "A learned potential's quench, relaxed in r²SCAN by VASP.", "cubic_cell_side_angstrom": 13.114, "positions_angstrom": {"Ca": [[10.68, 10.3, 7.76], [6.4, 9.2, 4.0], [9.49, 8.33, 0.03], [5.69, 8.26, 0.24], [6.82, 6.39, 10.26], [4.49, 11.36, 11.33], [8.67, 7.66, 6.61], [6.79, 5.0, 5.1], [3.88, 10.04, 7.85], [3.2, 7.54, 10.59], [9.64, 4.01, 10.12], [4.96, 6.71, 7.24], [10.94, 11.29, 11.3], [7.29, 2.96, 7.76], [7.67, 0.38, 11.17], [10.42, 7.38, 9.89], [9.8, 0.51, 8.41], [7.44, 9.96, 9.74], [6.35, 12.42, 7.01], [0.74, 10.3, 9.68], [8.76, 6.67, 2.85], [12.97, 7.52, 12.46], [7.75, 11.12, 0.84], [1.63, 10.32, 0.23]], "Ti": [[1.43, 7.45, 2.19], [0.49, 0.48, 4.71], [6.51, 3.24, 11.14], [8.98, 11.35, 5.29], [5.74, 5.48, 1.87], [6.11, 2.95, 0.64], [1.99, 12.15, 2.91], [10.72, 1.74, 2.96], [10.59, 0.24, 0.56], [4.53, 11.66, 1.8], [11.92, 2.74, 0.63], [2.36, 5.02, 8.53], [5.42, 1.86, 5.18], [1.51, 4.85, 3.09], [1.1, 2.36, 12.21], [3.38, 9.32, 2.57], [6.6, 12.73, 3.63], [1.07, 2.11, 2.1], [9.63, 12.31, 3.0], [2.66, 0.31, 0.52], [10.86, 0.44, 5.35], [2.38, 2.5, 4.57], [0.55, 6.95, 4.74], [2.17, 2.46, 9.65], [12.74, 3.56, 8.96], [7.73, 4.97, 13.08], [3.85, 6.74, 3.63], [3.28, 0.39, 5.91], [4.26, 11.36, 4.38], [4.21, 1.06, 2.81], [0.52, 9.27, 6.61], [4.59, 1.12, 9.28], [10.64, 5.04, 7.34], [0.15, 6.45, 9.06], [3.94, 2.16, 11.78], [1.9, 11.29, 5.71], [9.24, 2.63, 12.79], [6.73, 2.72, 3.17], [12.66, 4.44, 11.35], [3.74, 2.84, 7.11], [5.51, 0.44, 0.38], [12.7, 3.16, 4.34], [2.77, 5.13, 5.59], [0.05, 13.1, 12.83], [11.82, 11.29, 4.56], [1.06, 1.97, 7.0], [10.53, 5.16, 0.11], [11.89, 7.61, 2.59], [11.56, 2.58, 6.84], [9.71, 3.47, 4.99], [2.47, 4.63, 11.41], [9.84, 9.63, 3.27], [8.42, 1.09, 4.72], [3.28, 6.34, 0.96], [11.16, 5.77, 4.73], [12.86, 12.41, 7.05], [2.83, 8.69, 5.2], [13.06, 0.58, 9.49], [0.86, 4.81, 0.56], [0.63, 9.65, 3.63], [4.55, 3.84, 9.55], [11.71, 10.61, 1.67], [2.2, 12.85, 8.39], [9.25, 3.83, 2.13], [4.3, 4.0, 3.67], [0.31, 4.72, 6.59], [3.37, 3.44, 1.12], [8.1, 1.06, 1.69], [11.51, 1.74, 11.3], [11.36, 8.61, 5.13]], "W": [[12.03, 7.18, 7.0], [11.85, 4.85, 2.37], [1.89, 7.13, 7.17], [12.57, 13.0, 2.32], [4.96, 4.91, 12.5], [2.12, 0.1, 11.01]]}}, "density": {"method": "The volume that VASP's r²SCAN gave after the learned potential's quench.", "known_error": "Against 31 measured amorphous metals it was 3% high on average, and its root-mean-square error in a change was 9%.", "g_per_cm3": 3.99}, "resistivity": {"method": "Calculated by the Kubo–Greenwood formula, in r²SCAN without spin, by our plane-wave PAW DFT code, at 500 eV on a shifted 3×3×3 mesh. The formula's delta function is broadened to a half-width of 0.1 eV at 1/e of its height. The conductivity is averaged over the axes. The structure is VASP's relaxed one, with no thermal motion, so the temperature enters only by the Fermi function. Spin–orbit coupling, localisation beyond the cell, and a real sample's impurities, voids and surfaces are left out.", "known_error": "It narrowly missed our bar on 93 measured amorphous metals with under 40% of Mn, Fe and Co. It was about 10% low on average, and the root-mean-square error of the logarithm was 26% (32% among films), against 53% for one constant. By a split made afterwards, the 71 that are based on transition metals give 21% against 28%, with 83% of clearly different pairs in the right order, where our bar is 85%. All ten that measure over 300 µΩ cm came out at 0.4 to 0.7 of that. Only one of the 93 held nitrogen, and none was a boride or phosphide of an early transition metal.", "cautions": ["Some of these results are doubtful; see the notes after them."], "at_300_k_microohm_cm": 239.0, "at_other_broadenings_microohm_cm": {"0.05 eV": 259.0, "0.2 eV": 218.0, "0.4 eV": 204.0}, "notes_on_the_results": {"cautions": ["In this cell, the program found no broadening at which the conductivity is level at 300 K.", "The ten checked alloys that were calculated at over 200 µΩ cm came out at 0.5 to 1.4 of their measured values, and mostly too low."]}}, "density_of_states": {"method": "Our sums over the same levels, in r²SCAN without spin, by our plane-wave PAW DFT code, each broadened by exp(−x²/s²) with s = 0.15 eV, and counting both spins.", "known_error": "It wasn't checked against measurements. A measured Sommerfeld coefficient is larger than the bare one, by the electrons' coupling to vibrations and spins.", "at_the_fermi_level_per_ev_and_atom": 1.1}, "notes_on_the_results": {"caution": ["Some or all of this alloy's cells have partly unmixed, into domains about as wide as a cell. So the values can depend on the cell's size, and needn't be a uniform glass's."]}, "run_times": ["r²SCAN ground state and Kubo–Greenwood sums in our DFT code (100 atoms): 478 s on 16 vCPUs (AMD EPYC)."]}